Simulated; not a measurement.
{"formula": "K2AgH3", "space_group": "Cmce", "property": "relaxed structure and formation energy", "method": {"name": "r²SCAN", "program": "dft", "known_error": "On compounds other than oxides and halides in our tests, it missed measured formation enthalpies by 0.06 eV per atom and volumes by 1.6% on average. Its competing phases and elements may have used any of our builds. Put on one zero, their energies agreed within 0.13 meV per atom in nine of ten, but about one magnetic run in fifty ended in another state."}, "notes": ["A learned potential took the relaxation's first steps, and DFT finished it. No distortion of lower symmetry was looked for, except any that an order of spins or orbitals brings, so the crystal may be unstable against one.", "The hull is built from a list of measured and predicted phases of these elements, in the same method. Most of those were relaxed by a learned potential and then loosely by DFT, which in a few left the potential's cell as it was.", "In our tests the cohesive energies of 22 transition metals missed by 0.4 eV per atom on average, and a compound carries its elements' errors in proportion.", "The formation energy leaves out zero-point energy, which matters with so much hydrogen.", "A label such as K1 counts that element's sites, in the structure's order.", "The formation energy is relative to bcc K, fcc Ag and H₂ molecules.", "The gap in r²SCAN is typically 20 to 30% too narrow, by our tests."], "caution": "Some of these results are doubtful; see the notes after them.", "structure": {"cell": {"a": 5.854, "b": 11.46, "c": 13.27}, "sites": [["K", "8f", 0, 0.056, 0.1513], ["K", "8f", 0, 0.1469, 0.5752], ["Ag", "8f", 0, 0.2469, 0.3348], ["H", "8e", 0.25, 0.2832, 0.25], ["H", "8f", 0, 0.0902, 0.3659], ["H", "8f", 0, 0.1552, 0.9445]], "relaxed_in": "r²SCAN", "before_relaxation": {"source": "a guess, made by putting other elements into another crystal's structure, and relaxing or resizing it with learned potentials", "space_group": "Cmce", "cell": {"a": 5.865, "b": 11.413, "c": 13.254}, "sites": [["K", "8f", 0, 0.0581, 0.1497], ["K", "8f", 0, 0.1469, 0.5788], ["Ag", "8f", 0, 0.2415, 0.3402], ["H", "8e", 0.25, 0.2689, 0.25], ["H", "8f", 0, 0.0822, 0.3702], ["H", "8f", 0, 0.1543, 0.9465]]}}, "values": {"formation_energy_eV_per_atom": -0.21, "energy_above_hull_meV_per_atom": 0, "cohesive_energy_eV_per_atom": 2.14, "band_gap_eV": 3.13, "gap_is_direct": false, "least_direct_gap_eV": 3.22, "density_g_per_cm3": 2.82, "volume_Å3_per_atom": 18.55, "magnetic_order": "none", "dimensions_of_bonding": 3, "is_polar": false, "nearest_neighbours_Å": {"Ag–H": 1.84, "K–H": 2.73}, "neighbours": {"K1": "7 H at 2.73 to 3.26 Å and 1 Ag at 3.27 Å", "K2": "7 H at 2.83 to 2.94 Å", "Ag": "4 H (2 at 1.84 and 2 at 1.89 Å) [AgH₄ tetrahedron, angles 101 to 115°]", "H1": "2 Ag at 1.89 Å (155° apart) and 4 K (2 at 2.86 and 2 at 3.26 Å)", "H2": "1 Ag at 1.84 Å and 5 K at 2.83 to 2.96 Å", "H3": "1 Ag at 1.84 Å and 5 K at 2.73 to 2.97 Å"}, "shortest_distances_of_other_pairs_Å": {"K–K": 3.55, "Ag–Ag": 3.69}, "lowest_mixture_of_other_formulas": [{"formula": "KH", "space_group": "Fm-3m", "share_of_atoms": 0.667, "formation_energy_eV_per_atom": -0.292, "structure_is_from": "the Materials Project"}, {"formula": "Ag", "share_of_atoms": 0.167}, {"formula": "H2", "share_of_atoms": 0.167}], "energy_above_that_mixture_meV_per_atom": -15}, "notes_on_the_results": {"notes": ["Through its 4 H, Ag shares corners with 2 Ag (Ag–H–Ag 155°). That count leaves out K.", "Learned potentials relaxed some other structures of this formula and put them higher, and DFT didn't calculate them, so one may still be lower.", "No moments survive from a start with parallel spins.", "The band gap is indirect, from the zone-boundary point k = (0, 1, 0) to a point near k = (0.5, 0, 0). The least direct gap lies at Γ. Here k is in the reciprocal axes of the conventional cell."]}, "run_times": {"relaxation_and_ground_state": ["The learned potential PET-MAD, first guess at the structure, which DFT may not use (24 atoms): 12 s on 4 vCPUs (Intel Xeon).", "r²SCAN single point (24 atoms, 24 k-points, spin-polarised): 32 s on 4 vCPUs (Intel Xeon).", "r²SCAN single point (24 atoms, 120 k-points): 15 s on 16 vCPUs (Intel Xeon).", "r²SCAN relaxation (24 atoms, 24 k-points, 5 steps): 9 s on 16 vCPUs (Intel Xeon).", "r²SCAN single point with band energies, 2 runs (24 atoms, 24 k-points): 15 s (bands at 23 k-points) and 20 s (bands at 51 k-points) on 16 vCPUs (Intel Xeon).", "Together these used 19 vCPU-minutes."]}}